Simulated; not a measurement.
{"formula": "TiMoB", "space_group": "Cmcm", "property": "Bader charges", "method": {"name": "r²SCAN, with Bader's analysis of the density", "program": "our DFT code", "known_error": "In our tests on over 100 crystals, our DFT code's and VASP's mean charges of an element differed by 0.01 e in the median, and by about 0.3 e at most, in perchlorates, where our DFT code's match a calculation with all the electrons."}, "notes": ["A Bader charge is not an oxidation state: in a salt it's usually smaller, and in an alloy it also counts how the atoms share the space.", "Our own script averages the atoms' charges, and gives any maximum of the density on a bond between two like atoms of a non-metal or metalloid to those atoms.", "Electrons between the atoms, as in an electride, count as an atom's unless the density has a maximum there."], "structure": {"cell": {"a": 3.202, "b": 14.773, "c": 3.083}, "sites": [["Ti", "4c", 0, 0.086, 0.25], ["Mo", "4c", 0, 0.2991, 0.25], ["B", "4c", 0, 0.4681, 0.25]], "relaxed_in": "r²SCAN", "starting_structure": "a calculated one from the Alexandria database"}, "values": {"mean_charges_e": {"Ti": 1.44, "Mo": -0.31, "B": -1.12}, "mean_basin_volumes_Å3": {"Ti": 9.0, "Mo": 17.1, "B": 10.3}}, "ground_state": {"method": "r²SCAN", "program": "our DFT code", "energy_above_hull_meV_per_atom": 3, "magnetic_order": "none"}, "run_times": {"this_property": ["Our DFT code, r²SCAN single point with Bader charges (6 atoms, 1,200 k-points): 24 s on 4 vCPUs (AMD EPYC)."]}}